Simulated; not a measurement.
{"formula": "Ni7ZnSb2", "space_group": "I4/mmm", "property": "relaxed structure and formation energy", "method": {"name": "r²SCAN", "program": "dft", "known_error": "On magnetic metals in our tests, it missed measured formation enthalpies by 0.08 eV per atom and volumes by 2% on average. Its competing phases and elements may have used any of our builds. Put on one zero, their energies agreed within 0.13 meV per atom in nine of ten, but about one magnetic run in fifty ended in another state."}, "notes": ["A learned potential took the relaxation's first steps, and DFT finished it. No distortion of lower symmetry was looked for, except any that an order of spins or orbitals brings, so the crystal may be unstable against one.", "The values with spin–orbit coupling rest on a further run, with no atom moved and the spins started along c. All the others leave it out.", "The hull is built from a list of measured and predicted phases of these elements, in the same method. Most of those were relaxed by a learned potential and then loosely by DFT, which in a few left the potential's cell as it was.", "In our tests the cohesive energies of 22 transition metals missed by 0.4 eV per atom on average, and a compound carries its elements' errors in proportion.", "The states at the Fermi level are averaged over about 0.1 eV.", "A label such as Ni1 counts that element's sites, in the structure's order.", "The formation energy is relative to ferromagnetic fcc Ni, hcp Zn and rhombohedral Sb.", "Our list of phases has no other structure of this formula, so none was compared.", "r²SCAN can give a metal moments that are too large, or that the real one lacks, and can choose the wrong order."], "caution": "Some of these results are doubtful; see the notes after them.", "values": {"formation_energy_eV_per_atom": -0.056, "energy_above_hull_meV_per_atom": 97, "cohesive_energy_eV_per_atom": 3.97, "band_gap_eV": 0.0, "states_at_fermi_level_per_eV_per_atom": 0.71, "unenhanced_sommerfeld_coefficient_mJ_per_K2_per_mol_of_atoms": 1.66, "density_g_per_cm3": 8.74, "volume_Å3_per_atom": 13.68, "magnetic_order": "antiferromagnetic", "kind_of_order_is_decided_in_this_method": false, "net_moment_μB_per_formula_unit": 0.0, "formation_energy_with_spin_orbit_eV_per_atom": -0.054, "band_gap_with_spin_orbit_eV": 0.0, "states_at_fermi_level_with_spin_orbit_per_eV_per_atom": 0.71, "dimensions_of_bonding": 3, "is_polar": false, "nearest_neighbours_Å": {"Ni–Ni": 2.48, "Ni–Zn": 2.48, "Ni–Sb": 2.54}, "neighbours": {"Ni1": "8 Ni at 2.48 Å and 4 Zn at 2.53 Å [cuboctahedron]", "Ni2": "4 Ni at 2.53 Å and 4 Sb at 2.54 Å", "Ni3": "6 Ni (2 at 2.48 and 4 at 2.53 Å), 2 Zn at 2.48 Å and 2 Sb at 2.55 Å", "Zn": "12 Ni (8 at 2.48 and 4 at 2.53 Å) [cuboctahedron]", "Sb": "8 Ni (4 at 2.54 and 4 at 2.55 Å)"}, "shortest_distances_of_other_pairs_Å": {"Zn–Zn": 3.58, "Sb–Sb": 3.58}, "lowest_mixture_of_other_formulas": [{"formula": "NiSb", "space_group": "P6_3/mmc", "share_of_atoms": 0.4, "formation_energy_eV_per_atom": -0.255, "structure_is_from": "the Materials Project"}, {"formula": "Ni", "share_of_atoms": 0.4}, {"formula": "NiZn", "space_group": "P4/mmm", "share_of_atoms": 0.2, "formation_energy_eV_per_atom": -0.254, "structure_is_from": "the Materials Project"}], "energy_above_that_mixture_meV_per_atom": 97}, "structure": {"cell": {"a": 3.581, "c": 21.331}, "sites": [["Ni", "2a", 0, 0, 0], ["Ni", "4d", 0, 0.5, 0.25], ["Ni", "8g", 0, 0.5, 0.0802], ["Zn", "2b", 0, 0, 0.5], ["Sb", "4e", 0, 0, 0.1654]], "relaxed_in": "r²SCAN", "before_relaxation": {"source": "a calculated one from the Alexandria database", "space_group": "I4/mmm", "cell": {"a": 3.604, "c": 21.722}, "sites": [["Ni", "2a", 0, 0, 0], ["Ni", "4d", 0, 0.5, 0.25], ["Ni", "8g", 0, 0.5, 0.0814], ["Zn", "2b", 0, 0, 0.5], ["Sb", "4e", 0, 0, 0.1655]]}}, "notes_on_the_results": {"notes": ["The magnetic order is undecided, since the lowest states are too close to rank with confidence."]}, "run_times": {"relaxation_and_ground_state": ["The learned potential PET-OMat, first guess at the structure, which DFT may not use (10 atoms): 15 s on 4 vCPUs (AMD EPYC).", "r²SCAN single point, 11 runs: from 5 s (10 atoms, 256 k-points, light settings) to 22 s (10 atoms, 256 k-points, spin-polarised, light settings) on 4 vCPUs (AMD EPYC), summing to 2.7 min.", "r²SCAN single point, 3 runs (spin-polarised): from 7 s (10 atoms, 675 k-points) to 20 s (20 atoms, 392 k-points) on 16 vCPUs (AMD EPYC), summing to 36 s.", "r²SCAN relaxation (10 atoms, 288 k-points, spin-polarised, 5 steps): 7 s on 16 vCPUs (AMD EPYC).", "r²SCAN single point, 4 runs (20 atoms, 128 k-points, spin-polarised, light settings): 51 to 93 s each on 16 vCPUs (AMD EPYC), summing to 4.6 min.", "r²SCAN single point with band energies (20 atoms, 392 k-points, bands at 100 k-points, spin-polarised): 32 s on 16 vCPUs (AMD EPYC).", "r²SCAN single point with density of states (20 atoms, 98 k-points, 784-point k-mesh for the density of states, spin-polarised): 18 s on 16 vCPUs (AMD EPYC).", "r²SCAN+SOC single point with density of states (20 atoms, 98 k-points, 784-point k-mesh for the density of states): 77 s on 16 vCPUs (AMD EPYC).", "Together these used 2.2 vCPU-hours."]}}